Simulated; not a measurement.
{"formula": "BaHfBi2", "space_group": "R-3m", "property": "band gap", "method": {"name": "HSE06, without phonons or spin–orbit coupling, but for the values that name the coupling", "program": "dft", "known_error": "In our tests HSE06 closed several narrow gaps, of up to 0.3 eV, and an optical one of 0.75 eV. A zero can also be false where the real crystal has a lower symmetry."}, "values": {"band_gap_eV": 0.0, "band_gap_with_spin_orbit_eV": 0.0}, "structure": {"cell": {"a": 4.428, "c": 23.781}, "sites": [["Ba", "3a", 0, 0, 0], ["Hf", "3b", 0, 0, 0.5], ["Bi", "6c", 0, 0, 0.2342]], "relaxed_in": "r²SCAN+rVV10", "starting_structure": "a calculated one from the Alexandria database"}, "ground_state": {"method": "r²SCAN+rVV10", "program": "dft", "energy_above_hull_meV_per_atom": 13, "band_gap_eV": 0.0, "band_gap_with_spin_orbit_eV": 0.0, "magnetic_order": "none"}, "notes_on_the_results": {"notes": ["When HSE06 is made self-consistent with spin–orbit coupling, there is still no gap.", "The remaining notes are on the crystal's structure and ground state.", "Spin–orbit coupling takes the ground state's density of states at the Fermi level from 0.18 to 0.23 per eV per atom."]}, "run_times": {"this_property": ["HSE06 single point (4 atoms, 108 k-points): 6 s on 16 vCPUs (Intel Xeon).", "r²SCAN+SOC single point with band energies (4 atoms, 242 k-points, with a search for the band edges over many further k-points): 10 s on 16 vCPUs (AMD EPYC).", "HSE06+SOC single point with band energies (4 atoms, 108 k-points, bands at 1 k-point): 54 s on 16 vCPUs (AMD EPYC).", "r²SCAN single point, 2 runs (4 atoms): 4 s (75 k-points) and 38 s (1,728 k-points) on 4 vCPUs.", "r²SCAN single point with band energies (4 atoms, 392 k-points, bands at 180 k-points): 22 s on 4 vCPUs (Intel Xeon).", "Together these used 23 vCPU-minutes."]}}